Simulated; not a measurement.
{"formula": "YRhSi3", "space_group": "Cmmm", "property": "plasma frequency and Fermi velocity", "method": {"name": "r²SCAN", "program": "The DFT code and BoltzTraP2 26.3.1", "known_error": "In our tests on 28 metals, its plasma frequencies missed the measured ones by 13% in the median and were mostly too high, most of all in the magnets Fe and FeSn, at 1.7 and 2.6 times the measured."}, "notes": ["BoltzTraP2 interpolated the bands from 546 irreducible k-points. The sums over the Fermi surface are at 300 K, without spin–orbit coupling. The plasma frequency is Drude's, unscreened. All electrons are taken to have one mean free path λ, which isn't calculated. Correlations that make electrons heavier are left out."], "caution": "The crystal's structure or ground state is in some doubt; see the notes after the results.", "values": {"plasma_frequency_eV": 3.91, "rms_fermi_velocity_1e5_m_per_s": 4.91, "resistivity_times_mean_free_path_1e-16_ohm_m2": 17.6, "lowest_plasma_frequency_eV": 2.71, "highest_plasma_frequency_eV": 4.53, "resistivity_times_mean_free_path_along_best_axis_1e-16_ohm_m2": 13.7, "resistivity_times_mean_free_path_along_worst_axis_1e-16_ohm_m2": 28.3}, "structure": {"cell": {"a": 4.026, "b": 21.622, "c": 4.061}, "sites": [["Y", "4i", 0, 0.1707, 0], ["Rh", "4j", 0, 0.3905, 0.5], ["Si", "4i", 0, 0.4461, 0], ["Si", "4j", 0, 0.0539, 0.5], ["Si", "4j", 0, 0.2819, 0.5]], "relaxed_in": "r²SCAN", "starting_structure": "a calculated one from the Alexandria database"}, "ground_state": {"method": "r²SCAN", "program": "dft", "energy_above_hull_meV_per_atom": 43, "magnetic_order": "none"}, "notes_on_the_results": {"notes": ["The plasma frequency is 4.53 eV along a, 4.24 along c and 2.71 along b, with a root mean square of 3.91. On their own k-mesh, these sums have 0.43 states per eV and atom at the Fermi level.", "The resistivity times λ is 13.7 × 10⁻¹⁶ Ω m² along a, 16.2 along c and 28.3 along b, with a harmonic mean of 17.6.", "The remaining notes are on the crystal's structure and ground state.", "Another structure of this formula, one built by analogy with a form of TbRhSi₃, in space group I4mm, lies 29 meV per atom below the crystal."]}, "run_times": {"this_property": ["r²SCAN single point with band energies, 5 runs (10 atoms, 240 k-points): from 5 s (bands at 238 k-points) to 16 s (bands at 320 k-points) on 16 vCPUs, summing to 43 s.", "BoltzTraP2, band interpolation and Boltzmann transport, 3 runs (10 atoms, 6 bands): from 4 s (96 irreducible k-points) to 5 s (546 irreducible k-points) on 4 vCPUs (Intel Xeon), summing to 13 s.", "Together these used 12 vCPU-minutes."]}}